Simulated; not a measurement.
{"property": "hyperfine couplings of a paramagnetic defect, as ESR and ENDOR would see them", "host": "crystalline InGaZnO₄, with Ga and Zn ordered in rows", "formula": "InGaZnO4", "defect": "an interstitial Ga", "symbol": "Ga_i", "charge": 2, "spin_S": "1/2", "method": "Every coupling is calculated by DFT, and not measured, in the plane-wave PAW program VASP 6.6.1 (a patched build), with the tensors as in Szász, Hornos, Marsman and Gali (Phys. Rev. B 88, 075202). Each is under its method's name: the screened hybrid HSE06; DD-PBE0, an unscreened hybrid with a share of 1/ε∞ = 0.247 of exact exchange (with ε∞ from r²SCAN in our DFT code); the meta-GGA r²SCAN; or the GGA PBEsol. With less exact exchange a trapped carrier tends to spread further. The cell has 168 sites, on r²SCAN's lattice from our DFT code, with one mean-value k-point, a cutoff of 405 eV and the PAW files Ga_d_GW, In_d, O and Zn_GW. The starting structure and the spin came from an earlier search over sites, shapes and spins, in r²SCAN and HSE06 in our DFT code. HSE06 relaxed it at that spin, aiming at forces under 0.05 eV/Å. Each method was then made self-consistent at that one structure and spin, from HSE06's orbitals. To show the one k-point's error, which is probably smaller in the hybrids, PBEsol was also run on a 2×2×2 Monkhorst–Pack mesh. The contact term includes VASP's perturbative term for the core's polarisation at O, which VASP finds with a GGA's potential in every method. It leaves out the frozen core's polarisation at Ga, In and Zn. The calculation is scalar-relativistic, with no spin–orbit coupling, and so has no g shift and no orbital term. It has no vibrations either. Nuclear spins, moments and abundances are from EasySpin's table, after Stone (IAEA INDC(NDS)-0658 and 0650). For Zn the quadrupole moment is from Stone's later table (INDC(NDS)-0833).", "lab_check": "For nuclei other than transition-metal guests' own, the method passed its check against 73 measured couplings of 45 centres: HSE06's median error in a coupling's size was 7%, with 65 within 30%. DD-PBE0's was 7%, r²SCAN's 10% and PBEsol's 19%. HSE06's median error in 16 measured quadrupole couplings' sizes was 8%, and 58 of 71 centres had the point group of their source's model. Signs weren't checked, and many of the measured values were read from abstracts or from others' tables. Another 8 measured centres have no finished calculation.", "known_error": "In tests in HSE06 on a few centres, the largest coupling of the atom with the most spin changed by up to 7% in a cell twice as large (5 centres, in SiC, AlN, Si₃N₄ and HfO₂), by up to 3% with a higher cutoff and finer grids (9 centres), and by under 1% when relaxed further (10). In the first two of those tests, weaker couplings changed by up to 11% and 6%. All of those were at the Γ point. For five more centres in smaller cells of InGaZnO₄, In₂O₃ and ZnO, three of them at a mean-value point, the higher cutoff and finer grids changed none by over 4%. In narrower gaps the spin reaches further, and the errors are larger: for Se⁺ in Si, in PBEsol, 512 sites on a mesh changed the nearest Si's coupling by about 20%, and a weaker one by over a factor of two. Each PAW file was tested on a few small radicals or free ions, against all-electron X2C in PySCF in the same functional, with the coupling's operator by our own code. Each isotope below has VASP's error in a for the worst test with s-like spin, and for the worst with pure p or d spin, whose a comes from polarisation alone, where there was such a test. Those errors are percentages of the all-electron HSE06 value, and a positive one lies on the side away from zero. With p or d spin, much of r²SCAN's and PBEsol's difference from HSE06 in a is this error in the core's treatment, so b and the atoms' spins compare the functionals more fairly. The field gradients weren't tested in that way. Quadrupole couplings of B, Zn, Ga, Ge and In may be somewhat off. Searching 47 defects again, with three times the random moves, found a state that was over 0.1 eV lower at 5 of their 154 stable charges (3%), all in oxides.", "definitions": "Couplings are for H = S·A·I, with the state's whole spin S, and include the sign of the isotope's magnetic moment. The isotropic part a is the contact term. The axial part b is half of the dipolar principal value of largest size, so an axial tensor has a + 2b along its axis and a − b across it. At g = 2, 28.0 MHz splits a line by 1 mT. Vzz is the electric field gradient's principal value of largest size, and η is |Vxx − Vyy|/|Vzz|. In the methods other than HSE06, b and Vzz are from the principal values whose axes lie nearest to HSE06's. An atom's spin is the net spin, in electrons, of all the space that is nearer to it than to any other atom, so a vacancy's is shared among its neighbours. The parts by angular momentum are those within its PAW sphere, which misses much of a diffuse orbital and can take in some of a neighbour's. Places are in Å from the defect's middle. They and the axes are in the Cartesian frame of the primitive cell below. A small v is a vacancy.", "notes": ["In the search this charge was never the lowest, at any Fermi level in the gap, so it would be seen only out of equilibrium, as after light or irradiation.", "In PBEsol on the mesh a level is partly filled, or a filled one lies above an empty one, so there the state isn't a gapped ground state at this spin."], "structure_in_HSE06": {"in_words": "One In lies between the sites, with 4 O at 2.07 to 2.12 Å, 2 Ga at 2.47 to 2.92 Å and 2 Zn at 2.89 Å. One Ga lies between the sites, with 4 O at 1.86 to 1.93 Å and 1 In at 2.47 Å. A 6-fold site of In is empty, 1.17 Å from the In and 1.31 Å from the Ga. Those two atoms are 2.47 Å apart. A host's atom between the sites, with an empty site beside it, has sometimes just swung aside, with its bonds whole.", "atoms_as_element_x_y_z_spin": ["In -0.01 0.00 -1.21 0.21", "Ga 0.01 0.00 1.26 0.16", "O 0.08 0.04 3.11 0.00", "O -0.02 -1.90 1.06 0.08", "O -1.65 0.93 1.05 0.08", "O 1.67 0.97 1.17 0.07", "O -0.10 -0.05 -3.28 0.00", "O 0.01 2.10 -1.20 0.08", "O 1.82 -1.04 -1.20 0.08", "O -1.84 -1.06 -1.31 0.07", "Zn -1.77 1.02 3.13 0.00", "Zn 0.00 -2.05 3.13 0.00", "Ga 1.75 1.01 3.19 0.00", "Zn 1.78 -1.03 -3.24 0.00", "Zn 0.00 2.06 -3.25 0.00", "Ga -1.78 -1.03 -3.30 0.00"]}, "spin_on_all_atoms_by_element": {"HSE06": {"Ga": 0.18, "In": 0.23, "O": 0.57, "Zn": 0.02}, "DD-PBE0": {"Ga": 0.17, "In": 0.23, "O": 0.58, "Zn": 0.02}, "r²SCAN": {"Ga": 0.17, "In": 0.21, "O": 0.59, "Zn": 0.03}, "PBEsol": {"Ga": 0.14, "In": 0.18, "O": 0.63, "Zn": 0.05}, "PBEsol on the mesh": {"Ga": 0.14, "In": 0.18, "O": 0.62, "Zn": 0.05}}, "isotopes": {"¹¹⁵In": {"I": "9/2", "γ/2π_MHz/T": 9.386, "Q_barn": 0.77, "natural_abundance_percent": 95.71, "tests_on_radicals": {"with s-like spin": {"all_electron_a_in_HSE06_MHz": 3007, "VASP's_error_percent": {"HSE06": -3, "r²SCAN": 0, "PBEsol": 1}}, "with pure p spin": {"all_electron_a_in_HSE06_MHz": -489, "VASP's_error_percent": {"HSE06": -3, "r²SCAN": 2, "PBEsol": -2}}, "VASP's_error_in_b_in_HSE06_percent": 0}}, "⁶⁹Ga": {"I": "3/2", "γ/2π_MHz/T": 10.248, "Q_barn": 0.171, "natural_abundance_percent": 60.108, "tests_on_radicals": {"with s-like spin": {"all_electron_a_in_HSE06_MHz": 1783, "VASP's_error_percent": {"HSE06": -1, "r²SCAN": -3, "PBEsol": 0}}, "with pure p spin": {"all_electron_a_in_HSE06_MHz": -310, "VASP's_error_percent": {"HSE06": 22, "r²SCAN": 31, "PBEsol": 5}}, "VASP's_error_in_b_in_HSE06_percent": -2}}, "¹⁷O": {"I": "5/2", "γ/2π_MHz/T": -5.774, "Q_barn": -0.0256, "natural_abundance_percent": 0.038, "tests_on_radicals": {"with s-like spin": {"all_electron_a_in_HSE06_MHz": -275, "VASP's_error_percent": {"HSE06": 3, "r²SCAN": 15, "PBEsol": 6}}, "with pure p spin": {"all_electron_a_in_HSE06_MHz": -58.8, "VASP's_error_percent": {"HSE06": 5, "r²SCAN": 69, "PBEsol": 19}}, "VASP's_error_in_b_in_HSE06_percent": 2}}, "⁶⁷Zn": {"I": "5/2", "γ/2π_MHz/T": 2.669, "Q_barn": 0.122, "natural_abundance_percent": 4.1, "tests_on_radicals": {"with s-like spin": {"all_electron_a_in_HSE06_MHz": 577, "VASP's_error_percent": {"HSE06": -2, "r²SCAN": -1, "PBEsol": 0}}, "VASP's_error_in_b_in_HSE06_percent": 3}}}, "about_the_shells": "No symmetry was imposed on the runs. The approximate point group has those of the crystal's operations that keep the nearby atoms within 0.07 Å (0.2 Å in a flexible network, if its bonds match), and the main spins and their couplings within 15%, in HSE06 or on a mesh if one was run. Spins and tensors are averaged over it, since the supercell and its k-point often have less symmetry than the defect. Where they split like nuclei by more than that, the group found is too low. A shell is the nuclei of one element that lie about as far from the defect's middle and whose principal values match within about 5% of the largest, by symmetry or by chance. Its values are their mean, and its place, neighbours and axis are those of one of them. Only the defect's own atoms, those with the most spin and the most strongly coupled are given, and none that lies nearly as close to the defect's image in the next cell. The values are for one frozen structure, whose spin can be gathered on fewer atoms than ESR finds. A real centre that hops or tunnels between like distortions shows their average, and one on another of the host's sites may differ.", "approximate_point_group": "Cs", "shells": [{"nucleus": "¹¹⁵In", "count": 1, "role": "the defect's own and the one with the most spin in HSE06", "place_Å": "-0.01 0.00 -1.21", "neighbours": "4 O at 2.07 to 2.12 Å, 2 Ga at 2.47 to 2.92 Å and 2 Zn at 2.89 Å", "spin_on_each_atom": {"HSE06": 0.21, "DD-PBE0": 0.21, "r²SCAN": 0.183, "PBEsol": 0.139, "PBEsol on the mesh": 0.129}, "spin_in_its_sphere_in_HSE06": {"s": 0.126, "p": 0.06, "d": 0.016}, "isotropic_a_MHz": {"HSE06": 3657, "DD-PBE0": 3632, "r²SCAN": 3298, "PBEsol": 2608, "PBEsol on the mesh": 2421}, "axial_b_MHz": {"HSE06": 81.7, "DD-PBE0": 81.9, "r²SCAN": 69.2, "PBEsol": 44.9, "PBEsol on the mesh": 41.7}, "principal_values_in_HSE06_MHz": [3821, 3576, 3575], "axis_of_b_in_HSE06": "0.00 0.00 1.00", "quadrupole_coupling_eQVzz/h_MHz": {"HSE06": -150, "DD-PBE0": -150, "r²SCAN": -137, "PBEsol": -95.2, "PBEsol on the mesh": -90.2}, "η_in_HSE06": 0.18}, {"nucleus": "⁶⁹Ga", "count": 1, "role": "the defect's own", "place_Å": "0.01 0.00 1.26", "from_the_nearest_atom_with_the_most_spin_Å": 2.47, "neighbours": "4 O at 1.86 to 1.93 Å and 1 In at 2.47 Å", "spin_on_each_atom": {"HSE06": 0.159, "DD-PBE0": 0.158, "r²SCAN": 0.144, "PBEsol": 0.103, "PBEsol on the mesh": 0.095}, "spin_in_its_sphere_in_HSE06": {"s": 0.052, "p": 0.046, "d": 0.019}, "isotropic_a_MHz": {"HSE06": 1018, "DD-PBE0": 1021, "r²SCAN": 975, "PBEsol": 747, "PBEsol on the mesh": 694}, "axial_b_MHz": {"HSE06": 41.7, "DD-PBE0": 41.9, "r²SCAN": 37.3, "PBEsol": 23.6, "PBEsol on the mesh": 21.9}, "principal_values_in_HSE06_MHz": [1101, 976, 976], "axis_of_b_in_HSE06": "-0.04 -0.02 1.00", "quadrupole_coupling_eQVzz/h_MHz": {"HSE06": -19.1, "DD-PBE0": -19.2, "r²SCAN": -18.8, "PBEsol": -14.3, "PBEsol on the mesh": -13.8}, "η_in_HSE06": 0.1}, {"nucleus": "¹⁷O", "count": 2, "place_Å": "-0.02 -1.90 1.06", "from_the_nearest_atom_with_the_most_spin_Å": 2.96, "neighbours": "1 Ga at 1.91 Å, 1 Zn at 2.08 Å and 2 In at 2.22 Å", "spin_on_each_atom": {"HSE06": 0.084, "DD-PBE0": 0.084, "r²SCAN": 0.079, "PBEsol": 0.066, "PBEsol on the mesh": 0.062}, "spin_in_its_sphere_in_HSE06": {"s": 0.01, "p": 0.06}, "isotropic_a_MHz": {"HSE06": -87.9, "DD-PBE0": -88.2, "r²SCAN": -84.6, "PBEsol": -70.0, "PBEsol on the mesh": -65.6}, "core's_part_of_a_in_HSE06_MHz": 8.98, "axial_b_MHz": {"HSE06": -12.5, "DD-PBE0": -12.6, "r²SCAN": -11.6, "PBEsol": -8.92, "PBEsol on the mesh": -8.28}, "principal_values_in_HSE06_MHz": [-113, -75.5, -75.4], "axis_of_b_in_HSE06": "0.01 0.88 -0.48", "quadrupole_coupling_eQVzz/h_MHz": {"HSE06": -2.67, "DD-PBE0": -2.67, "r²SCAN": -2.61, "PBEsol": -2.68, "PBEsol on the mesh": -2.73}, "η_in_HSE06": 0.38}, {"nucleus": "¹⁷O", "count": 1, "place_Å": "1.67 0.97 1.17", "from_the_nearest_atom_with_the_most_spin_Å": 3.07, "neighbours": "2 Ga at 1.93 to 2.03 Å and 2 In at 2.27 Å", "spin_on_each_atom": {"HSE06": 0.073, "DD-PBE0": 0.073, "r²SCAN": 0.068, "PBEsol": 0.056, "PBEsol on the mesh": 0.052}, "spin_in_its_sphere_in_HSE06": {"s": 0.009, "p": 0.05}, "isotropic_a_MHz": {"HSE06": -81.5, "DD-PBE0": -81.8, "r²SCAN": -79.2, "PBEsol": -66.7, "PBEsol on the mesh": -62.2}, "core's_part_of_a_in_HSE06_MHz": 7.37, "axial_b_MHz": {"HSE06": -10.5, "DD-PBE0": -10.6, "r²SCAN": -9.68, "PBEsol": -7.24, "PBEsol on the mesh": -6.77}, "principal_values_in_HSE06_MHz": [-103, -71.0, -70.9], "axis_of_b_in_HSE06": "0.76 0.44 0.48", "quadrupole_coupling_eQVzz/h_MHz": {"HSE06": -1.95, "DD-PBE0": -1.94, "r²SCAN": -1.9, "PBEsol": -2.03, "PBEsol on the mesh": -2.07}, "η_in_HSE06": 0.86}, {"nucleus": "¹⁷O", "count": 2, "place_Å": "1.82 -1.04 -1.20", "from_the_nearest_atom_with_the_most_spin_Å": 2.1, "neighbours": "1 Zn at 2.04 Å and 3 In at 2.10 to 2.16 Å", "spin_on_each_atom": {"HSE06": 0.081, "DD-PBE0": 0.081, "r²SCAN": 0.075, "PBEsol": 0.069, "PBEsol on the mesh": 0.064}, "spin_in_its_sphere_in_HSE06": {"s": 0.009, "p": 0.061}, "isotropic_a_MHz": {"HSE06": -74.3, "DD-PBE0": -74.4, "r²SCAN": -70.1, "PBEsol": -61.3, "PBEsol on the mesh": -57.5}, "core's_part_of_a_in_HSE06_MHz": 9.43, "axial_b_MHz": {"HSE06": -12.6, "DD-PBE0": -12.7, "r²SCAN": -11.5, "PBEsol": -9.63, "PBEsol on the mesh": -8.9}, "principal_values_in_HSE06_MHz": [-99.5, -61.9, -61.7], "axis_of_b_in_HSE06": "0.80 -0.48 -0.36", "quadrupole_coupling_eQVzz/h_MHz": {"HSE06": -1.81, "DD-PBE0": -1.81, "r²SCAN": -1.71, "PBEsol": -1.78, "PBEsol on the mesh": -1.81}, "η_in_HSE06": 0.98}, {"nucleus": "¹⁷O", "count": 1, "place_Å": "-1.84 -1.06 -1.31", "from_the_nearest_atom_with_the_most_spin_Å": 2.12, "neighbours": "1 Ga at 2.00 Å and 3 In at 2.12 to 2.21 Å", "spin_on_each_atom": {"HSE06": 0.065, "DD-PBE0": 0.065, "r²SCAN": 0.06, "PBEsol": 0.055, "PBEsol on the mesh": 0.051}, "spin_in_its_sphere_in_HSE06": {"s": 0.007, "p": 0.049}, "isotropic_a_MHz": {"HSE06": -63.4, "DD-PBE0": -63.4, "r²SCAN": -60.1, "PBEsol": -54.2, "PBEsol on the mesh": -50.7}, "core's_part_of_a_in_HSE06_MHz": 7.5, "axial_b_MHz": {"HSE06": -10.2, "DD-PBE0": -10.2, "r²SCAN": -9.1, "PBEsol": -7.54, "PBEsol on the mesh": -7.05}, "principal_values_in_HSE06_MHz": [-83.7, -53.4, -53.1], "axis_of_b_in_HSE06": "0.80 0.46 0.38", "quadrupole_coupling_eQVzz/h_MHz": {"HSE06": -1.78, "DD-PBE0": -1.77, "r²SCAN": -1.61, "PBEsol": -1.54, "PBEsol on the mesh": -1.51}, "η_in_HSE06": 0.33}, {"nucleus": "⁶⁹Ga", "count": 1, "place_Å": "1.75 1.01 3.19", "from_the_nearest_atom_with_the_most_spin_Å": 4.85, "neighbours": "5 O at 1.86 to 2.03 Å", "spin_on_each_atom": {"HSE06": 0.004, "DD-PBE0": 0.004, "r²SCAN": 0.005, "PBEsol": 0.006, "PBEsol on the mesh": 0.006}, "spin_in_its_sphere_in_HSE06": {"s": 0.002, "p": 0.001, "d": 0.001}, "isotropic_a_MHz": {"HSE06": 44.6, "DD-PBE0": 44.3, "r²SCAN": 60.3, "PBEsol": 75.2, "PBEsol on the mesh": 76.2}, "axial_b_MHz": {"HSE06": 1.06, "DD-PBE0": 1.07, "r²SCAN": 0.98, "PBEsol": 0.82, "PBEsol on the mesh": 0.75}, "principal_values_in_HSE06_MHz": [46.7, 43.6, 43.4], "axis_of_b_in_HSE06": "-0.09 -0.05 0.99", "quadrupole_coupling_eQVzz/h_MHz": {"HSE06": -20.1, "DD-PBE0": -20.1, "r²SCAN": -19.4, "PBEsol": -19.1, "PBEsol on the mesh": -19.2}, "η_in_HSE06": 0.45}, {"nucleus": "⁶⁷Zn", "count": 2, "place_Å": "0.00 -2.05 3.13", "from_the_nearest_atom_with_the_most_spin_Å": 4.81, "neighbours": "5 O at 1.93 to 2.14 Å", "spin_on_each_atom": {"HSE06": 0.005, "DD-PBE0": 0.005, "r²SCAN": 0.006, "PBEsol": 0.007, "PBEsol on the mesh": 0.007}, "spin_in_its_sphere_in_HSE06": {"s": 0.002, "p": 0.001, "d": 0.001}, "isotropic_a_MHz": {"HSE06": 7.67, "DD-PBE0": 7.64, "r²SCAN": 10.0, "PBEsol": 12.7, "PBEsol on the mesh": 12.1}, "axial_b_MHz": {"HSE06": 0.27, "DD-PBE0": 0.27, "r²SCAN": 0.28, "PBEsol": 0.25, "PBEsol on the mesh": 0.23}, "principal_values_in_HSE06_MHz": [8.21, 7.48, 7.33], "axis_of_b_in_HSE06": "0.02 0.09 1.00", "quadrupole_coupling_eQVzz/h_MHz": {"HSE06": 14.4, "DD-PBE0": 14.5, "r²SCAN": 14.4, "PBEsol": 14.4, "PBEsol on the mesh": 14.4}, "η_in_HSE06": 0.98}], "agreement_between_methods": {"about": "Each is against HSE06. The overlap is 1 − Σ|s − s′|/Σ(|s| + |s′|) over all atoms, and is 1 where their spins are the same. The counts and the mean are over the shells above that have a principal value of 5 MHz or more in HSE06, and the mean is of the changes' sizes, in the principal value whose axis lies nearest to that of HSE06's largest. DD-PBE0 has nearly HSE06's share of exact exchange in this host, so their agreement is little test.", "DD-PBE0": {"overlap_of_the_atoms'_spins": 1.0, "shells_with_the_same_sign_of_a": "8 of 8", "same_strongest_shell": true, "mean_change_in_the_largest_principal_value_percent": 0}, "r²SCAN": {"overlap_of_the_atoms'_spins": 0.93, "shells_with_the_same_sign_of_a": "8 of 8", "same_strongest_shell": true, "mean_change_in_the_largest_principal_value_percent": 12}, "PBEsol": {"overlap_of_the_atoms'_spins": 0.79, "shells_with_the_same_sign_of_a": "8 of 8", "same_strongest_shell": true, "mean_change_in_the_largest_principal_value_percent": 33}}, "host_crystal": {"space_group": "P2/m", "primitive_cell_Å": ["6.6346 0.0248 0.0275", "-1.6479 2.8543 0.0000", "1.6985 0.9806 8.6074"], "supercell_matrix": [[-2, -3, 1], [0, 3, -1], [-1, -3, -1]], "nearest_image_Å": 13.2}, "run_times": ["a rough start in PBEsol or PBEsol+U, an HSE06 relaxation, and the couplings in HSE06 and then in the three other methods, and in PBEsol on a mesh, in VASP (169 atoms): 13,206 s on 32 vCPUs (AMD EPYC)."]}